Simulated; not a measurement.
{"formula": "SrUO4", "space_group": "Pbcm", "property": "spin–orbit splittings at the band edges", "method": {"name": "r²SCAN with spin–orbit coupling", "program": "dft", "known_error": "In our tests on 11 semiconductors with no atom heavier than tellurium, r²SCAN's split-off energies were typically 5% under the measured ones (in Carrier and Wei, arXiv:cond-mat/0403409), while its gaps are usually too narrow, and its spin splittings have had only one test against measurement (Sakano et al., arXiv:1205.3005)."}, "notes": ["The bands, and so the gap, were made self-consistent with spin–orbit coupling, with no atom moved.", "The crystal has an inversion, which with time reversal keeps every level twofold, so no band's spins are split.", "Coordinates of k are in the reciprocal axes of the conventional cell.", "The remaining notes are on the crystal's structure and ground state.", "A real form can lie above another if it is made at high pressure or temperature. DFT can also misrank two forms, as r²SCAN puts rutile above anatase, and hcp Co above bcc.", "Where empty 5f levels set the gap, that in r²SCAN can be far narrower than a hybrid functional's, and we haven't tested it against measurement.", "With spin–orbit coupling a gap in r²SCAN is usually too narrow, so it needn't be nearer the real one than the gap without."], "structure": {"cell": {"a": 5.515, "b": 7.978, "c": 8.148}, "sites": [["Sr", "4d", 0.4773, 0.1989, 0.25], ["U", "4a", 0, 0, 0], ["O", "4c", 0.1717, 0.25, 0], ["O", "4d", 0.1373, 0.5335, 0.25], ["O", "8e", 0.3009, 0.5808, 0.5798]], "relaxed_in": "r²SCAN", "starting_structure": "a calculated one from the Materials Project"}, "values": {"r²SCAN_gap_without_the_coupling_eV": 2.34, "r²SCAN_gap_with_the_coupling_eV": 1.84, "valence_top_at": "zone-boundary point k = (0.5, 0, 0)", "conduction_bottom_at": "zone-boundary point k = (0.5, 0, 0)", "valence_spin_splitting_meV": 0, "valence_spin_splitting_coefficient_α_eV_Å": 0, "conduction_spin_splitting_meV": 0, "conduction_spin_splitting_coefficient_α_eV_Å": 0}, "ground_state": {"method": "r²SCAN", "program": "dft", "energy_above_hull_meV_per_atom": 19, "magnetic_order": "none"}, "notes_on_the_results": {"notes": ["Without the coupling, the conduction edge at the zone-boundary point k = (0.5, 0, 0) has three levels within 106 meV. With it, the second pair of levels there lies 86 meV higher than the first, and the third 154 meV higher. The closest fit to one threefold level has a split-off energy of 98 meV. That doesn't count as a value, since they may be unrelated f levels of U.", "Without the coupling, the valence edge isn't a threefold level that lies clear of the other bands, so it gets no split-off energy.", "The remaining notes are on the crystal's structure and ground state.", "The crystal lies 19 meV per atom above another structure of this formula, one from the Materials Project in space group R-3m."]}, "run_times": {"this_property": ["r²SCAN+SOC single point with band energies (24 atoms, 24 k-points, with a search for the band edges over many further k-points): 22 s on 16 vCPUs (AMD EPYC)."]}}